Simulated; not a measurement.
{"formula": "RbTlSO4", "space_group": "Cmcm", "property": "electric field gradients and quadrupole couplings", "method": {"name": "r²SCAN", "program": "dft", "known_error": "In our tests on 74 crystals, 83 quadrupole couplings of various elements lay typically 10% from the measured ones, and within 25% four times in five, though small ones can be far off."}, "notes": ["The gradients are for atoms at rest. Vzz is the tensor's principal value of largest size. A coupling is the size of eQVzz/h, for the isotope's tabulated quadrupole moment Q (Stone, IAEA, INDC(NDS)-0833, 2021). A site's number counts its element's sites in the structure's order.", "Spin–orbit coupling is left out, which can move the gradients at and beside Tl. In our tests it moved some heavy elements' by next to nothing, and Bi's in Bi₂Se₃ by over half.", "We haven't compared a gradient at Tl with measurement, so the known error doesn't cover it.", "The remaining notes are on the crystal's structure and ground state.", "The gap in r²SCAN is typically 20 to 30% too narrow, by our tests.", "With spin–orbit coupling a gap in r²SCAN is usually too narrow, so it needn't be nearer the real one than the gap without."], "caution": "Some of these results are doubtful; see the notes after them.", "values": {"sites": {"Rb": {"Vzz_1e21_V_per_m2": 2.71, "asymmetry": 0.09, "Vzz_axis": "along a", "isotope": "87Rb", "quadrupole_coupling_size_MHz": 8.73, "highest_NQR_line_MHz": 4.37}, "Tl": {"Vzz_1e21_V_per_m2": 2.45, "asymmetry": 0.99}, "S": {"Vzz_1e21_V_per_m2": -0.78, "asymmetry": 0.87, "isotope": "33S", "quadrupole_coupling_size_MHz": 1.31, "highest_NQR_line_MHz": 0.732}, "O1": {"Vzz_1e21_V_per_m2": 13.3, "asymmetry": 0.01, "isotope": "17O", "quadrupole_coupling_size_MHz": 8.26, "highest_NQR_line_MHz": 2.48}, "O2": {"Vzz_1e21_V_per_m2": 13.5, "asymmetry": 0.03, "isotope": "17O", "quadrupole_coupling_size_MHz": 8.35, "highest_NQR_line_MHz": 2.5}}}, "structure": {"cell": {"a": 6.057, "b": 10.406, "c": 8.216}, "sites": [["Rb", "4c", 0, 0.3126, 0.25], ["Tl", "4a", 0, 0, 0], ["S", "4c", 0, 0.6549, 0.25], ["O", "8f", 0, 0.2635, 0.6025], ["O", "8g", 0.2003, 0.571, 0.25]], "relaxed_in": "r²SCAN", "starting_structure": "a calculated one from the Alexandria database"}, "ground_state": {"method": "r²SCAN", "program": "dft", "energy_above_hull_meV_per_atom": 30, "magnetic_order": "none"}, "notes_on_the_results": {"notes": ["Where the asymmetry is near 1, Vzz's sign and axis say little."]}, "run_times": {"this_property": ["r²SCAN single point with electric field gradients (14 atoms, 144 k-points): 14 s on 4 vCPUs (Intel Xeon)."]}}